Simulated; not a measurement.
{"material": "amorphous Zr₈₀Te₂₀ oxide", "family": "optical oxide films and glasses", "design": {"base": "Zr", "second": "Te", "second_percent": 20, "third": null, "third_percent": 0, "fourth": null, "fourth_percent": 0}, "nominal_atomic_percent": {"O": 66.67, "Te": 6.67, "Zr": 26.67}, "method": "The learned potential PET-MAD-S 1.6 cooled 6 melts of about 102 atoms (starting temperature 3400 to 3900 K) at 74 to 86 K/ps, with its pressure corrected to DFT's, to 45% of their starting temperature, and then to 300 K in a few ps. r²SCAN+rVV10 then relaxed each glass's atoms and volume at 0 K. Springs kept the hot anions from pairing. So fast a quench leaves more disorder than a real glass has, and the composition may really crystallise or unmix. VASP then calculated the cells in r²SCAN+rVV10 at one k-point, without spin. A cell counts as relaxed if no force is over 0.15 eV/Å. A learned potential proposes how the ions follow a strain or a field, and directions in which it slides are pinned. That can leave one cell's modulus a fifth too high. The moduli are Voigt's averages, an upper bound. Neighbours are counted within 1.32 times the cation's usual distance to its three nearest anions, and their means are over the cations. The mean bond length averages each kind of bond's median. The formation energy is from the elements' crystals and molecules, whose runs had their own cutoff and k-meshes, with no correction. The electrons' responses are plain r²SCAN's. The spectrum is of independent electrons on a finer mesh, with the empty bands raised by HSE06's shift. Tauc's line is fitted where α is 30,000 to 200,000 per cm, and no gap is given where it ends well below the cells' lowest transitions. The index is at 633 nm, from ε∞ in a finite field, with that spectrum's dispersion.", "check_against_measurements": {"summary": "Against measurements on dense films and bulk glasses of oxides and oxynitrides, this method's mean error, and its root-mean-square error in a change, were: density 1% low and 5% (45 cases); Young's modulus 18% low and 21% (29 cases); index 1% high and 3% (34 cases); dielectric constant κ 3% low and 37% (76 cases); Tauc gap 13% low and 23% (31 cases, and 1 with no value). Over amorphous materials of all sorts, they were 1% high and 2% for 50 bond lengths, and 1% high and 13% for 53 coordination numbers. No formation energy or thermal conductivity was compared.", "properties": {"density": {"bar": "met", "least_change_taken_as_resolved": "12%"}, "Young's modulus": {"bar": "missed, with an error in a change of 21% (23% among films), against a bar of 11% and 64% for predicting no change", "least_change_taken_as_resolved": "26%"}, "refractive index": {"bar": "missed, with an error in a change of 4.1% among films, against a bar of 3.5% and 19% for predicting no change", "least_change_taken_as_resolved": "7%"}, "dielectric constant κ": {"bar": "missed, with an error in a change of 37% (45% among films), against a bar of 15% and 90% for predicting no change", "least_change_taken_as_resolved": "57%"}, "Tauc gap": {"bar": "missed, with an error in a change of 23%, against a bar of 9% and 39% for predicting no change", "least_change_taken_as_resolved": "26%"}, "mean bond length": {"bar": "missed, with an error in a change of 2.7% among films, against a bar of 2% and 22% for predicting no change", "least_change_taken_as_resolved": "4%"}, "mean coordination number": {"bar": "missed, with an error in a change of 13% (15% among films), against a bar of 10% and 69% for predicting no change", "least_change_taken_as_resolved": "17%"}}}, "caution": "Some of these results are doubtful; see the notes after them.", "density_g_per_cm3": {"mean": 5.512, "standard_error": 0.041, "cells": 6}, "youngs_modulus_gpa": {"mean": 105.11, "standard_error": 4.831, "cells": 5}, "refractive_index": {"mean": 2.196, "standard_error": 0.011, "cells": 4}, "static_dielectric_constant": {"mean": 24.392, "standard_error": 0.243, "cells": 4}, "mean_coordination": {"mean": 6.123, "standard_error": 0.071, "cells": 6}, "mean_bond_length_angstrom": {"mean": 2.114, "standard_error": 0.006, "cells": 6}, "formation_energy_ev_per_atom": {"mean": -3.136, "standard_error": 0.015, "cells": 6}, "reuss_lower_bound_on_youngs_modulus_gpa": 87.674, "neighbours": {"O": {"Te": {"number": 0.392, "median_distance_angstrom": 1.94}, "Zr": {"number": 2.67, "median_distance_angstrom": 2.139}}, "Te": {"O": {"number": 3.878, "median_distance_angstrom": 1.94}}, "Zr": {"O": {"number": 6.691, "median_distance_angstrom": 2.139}}}, "spectrum": {"note": "Near and below the gap it includes the defect states that so fast a quench leaves.", "photon_energy_ev": [3.1, 3.6, 4.1, 4.6, 5.1, 5.6, 6.1, 6.6, 7.1], "epsilon_2": [0.0, 0.0, 0.0, 0.124, 0.909, 1.731, 3.2, 4.646, 5.792]}, "notes_on_the_results": {"known_limit": "In the comparison with measurements, five of nine films with much La or Zr had a calculated κ of 1.6 to 1.8 times the measured one, though two of LaLuO₃ had a third too little. So a rise in κ that comes from adding either may not be real. ", "remarks": ["Cell 2 gave no elastic constants. They came out unstable, which this method's noise can cause.", "HSE06's highest filled and lowest empty levels at Γ, which may be a defect's, lie 4.41, 4.52, 4.41, 4.55 eV apart in the cells. It puts the six levels on each side of the gap 1.02 eV further apart, on average, than r²SCAN does.", "Tauc's line is fitted to the cells' mean r²SCAN spectrum of independent electrons, raised by that much, where α is 30,000 to 200,000 cm⁻¹. α first reaches 10,000 cm⁻¹ at 4.60 eV and 100,000 cm⁻¹ at 5.20 eV.", "The cells' own indices are 2.215, 2.178, 2.213, 2.177, and those cells' mean density is 5.531 g/cm³."]}, "run_times": ["melt and quench on the learned potential PET-MAD-S 1.6 (with VASP's single points, to correct its pressure), 6 runs (99 to 102 atoms): 7,206 to 8,505 s each on 4 vCPUs (AMD EPYC).", "r²SCAN+rVV10 relaxation in VASP, 6 runs (99 to 102 atoms): 477 to 979 s each on 16 vCPUs (AMD EPYC, Intel Xeon).", "r²SCAN response to a field in VASP, 4 runs (99 to 102 atoms): 1,332 to 3,825 s each on 16 vCPUs (AMD EPYC, Intel Xeon).", "r²SCAN+rVV10 force constants in VASP, 4 runs (99 to 102 atoms): 451 to 708 s each on 16 vCPUs (AMD EPYC, Intel Xeon).", "r²SCAN+rVV10 elastic constants in VASP, 5 runs (99 to 102 atoms): 743 to 1,941 s each on 16 vCPUs (AMD EPYC, Intel Xeon).", "HSE06 levels in VASP, 4 runs (99 to 102 atoms): 204 to 379 s each on 16 vCPUs (AMD EPYC, Intel Xeon).", "r²SCAN optical spectrum in VASP, 4 runs (99 to 102 atoms): 691 to 1,990 s each on 16 vCPUs (AMD EPYC, Intel Xeon).", "r²SCAN+rVV10 elastic constants in VASP, with no result: 1,128 s on 16 vCPUs (AMD EPYC)."]}